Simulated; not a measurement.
{"formula": "CuMn2Ti3(PO4)6", "space_group": "P1", "property": "surface energy and band edges", "of": {"face": "(-1 1 1)", "terminations": ["half a plane of Mn, with O at 0.13 Å beneath it as cut", "half a plane of Mn, with 2 O at 0.11 Å beneath it as cut"]}, "method": {"name": "r²SCAN+U (U = 1.7 eV on Mn and 1.4 eV on Ti) on a slab", "program": "dft"}, "notes": ["The cut leaves half of one plane on each side, and a face that ends in a whole plane can have very different values.", "The cut breaks 8.1 Mn–O (2.21 to 2.30 Å), 4.1 Ti–O (2.00 to 2.04 Å) and 1.4 Cu–O (2.00 Å) bonds per nm², for the two new faces together.", "The slab's two sides differ, so its energy and stress are their means, and any pair of numbers is in the order of the terminations.", "With a U, the d or f electrons at a face may have several states, and no other was sought.", "The slab is bare and stoichiometric. A learned potential (PET-OMat) chose its cut.", "The remaining notes are on the crystal's structure and ground state.", "r²SCAN binds monovalent Cu in oxides too weakly against divalent Cu and the metal, by about 0.1 eV for each Cu atom in our test against measurement. So it makes Cu₂O unstable against CuO and Cu, though the real one is stable.", "r²SCAN+U can choose the wrong magnetic order, or give one to a crystal that really has none."], "caution": "Some of these results are doubtful; see the notes after them.", "structure": {"cell": {"a": 8.507, "b": 8.524, "c": 8.535, "alpha": 90.73, "beta": 119.28, "gamma": 119.36}, "sites": [["Cu", "1a", 0, 0, 0], ["Mn", "1a", 0.2892, 0.8671, 0.1492], ["Mn", "1a", 0.2957, 0.3633, 0.6538], ["Ti", "1a", 0.003, 0.5063, 0.5082], ["Ti", "1a", 0.5832, 0.7177, 0.2967], ["Ti", "1a", 0.5917, 0.2149, 0.8017], ["P", "1a", 0.087, 0.9079, 0.6942], ["P", "1a", 0.0984, 0.4041, 0.9086], ["P", "1a", 0.5023, 0.8104, 0.6088], ["P", "1a", 0.5083, 0.3204, 0.4087], ["P", "1a", 0.7939, 0.6072, 0.11], ["P", "1a", 0.7998, 0.1077, 0.1955], ["O", "1a", 0.1067, 0.9102, 0.8817], ["O", "1a", 0.1097, 0.7505, 0.6425], ["O", "1a", 0.1289, 0.4382, 0.7436], ["O", "1a", 0.1307, 0.2519, 0.9613], ["O", "1a", 0.2675, 0.5994, 0.0722], ["O", "1a", 0.2699, 0.1013, 0.7144], ["O", "1a", 0.3004, 0.6166, 0.5671], ["O", "1a", 0.3535, 0.1336, 0.2492], ["O", "1a", 0.4716, 0.303, 0.57], ["O", "1a", 0.4788, 0.8101, 0.4164], ["O", "1a", 0.4923, 0.979, 0.6608], ["O", "1a", 0.4933, 0.4856, 0.3492], ["O", "1a", 0.6149, 0.9429, 0.2045], ["O", "1a", 0.6178, 0.445, 0.9156], ["O", "1a", 0.6708, 0.6705, 0.1476], ["O", "1a", 0.6796, 0.1706, 0.0342], ["O", "1a", 0.7, 0.8234, 0.7606], ["O", "1a", 0.7437, 0.3808, 0.4934], ["O", "1a", 0.8676, 0.8666, 0.5285], ["O", "1a", 0.87, 0.3545, 0.8478], ["O", "1a", 0.8817, 0.5271, 0.2668], ["O", "1a", 0.9288, 0.0567, 0.1628], ["O", "1a", 0.9607, 0.2686, 0.3912], ["O", "1a", 0.9847, 0.765, 0.1124]], "relaxed_in": "r²SCAN+U (U = 1.7 eV on Mn and 1.4 eV on Ti)", "starting_structure": "a calculated one from the Materials Project", "slab": {"atoms": 108, "thickness_A": 18.0, "surface_cell": {"a": 8.6, "b": 8.61, "gamma": 89.7}}}, "values": {"mean_surface_energy_J_per_m2": null, "ionisation_energy_eV": null, "electron_affinity_eV": null}, "ground_state": {"method": "r²SCAN+U", "program": "dft", "energy_above_hull_meV_per_atom": 28, "magnetic_order": "ferrimagnetic", "kind_of_order_is_decided_in_this_method": false}, "notes_on_the_results": {"notes": ["As cut, the slab has an electric field inside, from a polar cut or from charge that passes between its sides, and it wasn't relaxed. Another termination of this face needn't have one. Such a field tilts a slab's levels, and makes its energy depend on its thickness. So its figures are unreliable, and none is given as a value.", "The remaining notes are on the crystal's structure and ground state.", "The crystal's relaxation began in space group R3 with 36 atoms in the primitive cell, and didn't keep that symmetry.", "The magnetic order is undecided, since the lowest states are too close to rank with confidence.", "The crystal has moments on Cu, which has no U, and in our tests on such compounds the gap in r²SCAN+U was typically a third of HSE06's."], "on_the_method": {"known_error": "None applies, since it gives no value."}}, "run_times": {"this_property": ["The learned potential PET-OMat, first guess at the structure, which DFT may not use (36 atoms): 19 s on 4 vCPUs (AMD EPYC).", "The learned potential PET-OMat, screening and relaxations of candidate slabs, 9 runs: from 10 s (at most 96 atoms) to 20 min (at most 200 atoms, 9 faces) on 16 vCPUs (AMD EPYC), summing to 57 min.", "r²SCAN+U single point, 21 runs (spin-polarised): from 28 s (36 atoms, 36 k-points) to 19 min (108 atoms, 49 k-points, cell with vacuum) on 16 vCPUs, summing to 2.5 h.", "r²SCAN+U single point, 3 runs (spin-polarised, cell with vacuum): from 27 min (180 atoms, 35 k-points) to 40 min (216 atoms, 20 k-points) on 32 vCPUs, summing to 1.7 h.", "r²SCAN+U single point with band energies (36 atoms, 3×3×3 k-mesh, bands at 1 k-point, spin-polarised): 16 s on 16 vCPUs (AMD EPYC).", "HSE06 single point with band energies (36 atoms, 3×3×3 k-mesh, bands at 4 k-points, spin-polarised): 2.2 min on 32 vCPUs (Intel Xeon).", "Together these used 111 vCPU-hours.", "These runs were for 6 cuts of its faces together."]}}